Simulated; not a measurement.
{"fragment": "Mo(CH3NCH2)", "formula": "MoC2H5N", "face": "tetragonal MoSi₂(112)", "about": "Part of a network of reactions for the thermal atomic layer deposition of MoSi2 on itself. The slab was cut from the crystal at rev-vdW-DF2's lattice (a = 3.215, c = 7.867 Å), and is 8.3 Å thick, with its lowest 57% of atoms held and Si outermost. In rev-vdW-DF2 it had the lowest surface energy of 19 endings of 9 low-index faces that aren't polar, each in its smallest cell, at chemical potentials midway between those of the film's equilibria with its two neighbouring solids. In rev-vdW-DF2's tests of this slab with Cl, CO and an adatom, a finer k-mesh than the energies' moved an energy of adsorption by up to 0.02 eV (1.8%), a wider cell (where the site was the same) by 0.03 eV (2.3%), and more held layers by 0.09 eV (7.4%), where the percentages are of those energies' mean size. Its outer atoms shift off their symmetric places, in patterns that lie within 0.02 eV a cell of one another. The film is taken to be this form of the crystal, though it may grow in another, or be amorphous.", "method": "Plane-wave PAW DFT. rev-vdW-DF2 made the structures and vibrations, from starts that learned potentials proposed, and r²SCAN+rVV10, optB88-vdW and RPBE are single points on those structures. optB88-vdW is close kin to rev-vdW-DF2, so their agreement shows little, and RPBE has no dispersion, so it binds large fragments too weakly. A star marks what is adsorbed. Each fragment is alone in its cell on a clean face, where a film that grows is crowded and rough. Energies are electronic, with no zero-point energy unless they say so. The slab is Mo24Si60, with its lowest 48 atoms held, in a cell of 1.24 nm² by 25 Å, with a dipole correction. Its k-mesh is 2×2 shifted for structures and 3×3 for energies, which are extrapolated from a Gaussian smearing of 0.2 eV. Each energy had a search for lower electronic states. rev-vdW-DF2's also tested for a magnet, and the other methods have spin only where it found one. Free molecules and solids were relaxed in rev-vdW-DF2 too, in cells and meshes of their own, and each method has one cutoff for them and the slab. Atoms count as bonded within 1.22 times the sum of their covalent radii plus 0.1 Å, and hollows of different stacking aren't told apart. Wavenumbers are with the slab held still, so by the reduced mass the stretch of a bond to one of its atoms is too low, by up to about half where that atom is much the lighter.", "search": "The learned potential PET-MAD relaxed 112 starts, which were made by docking it at random sites. It then tried 64 changes to the lowest. Another learned potential relaxed 144 more starts. DFT relaxed 5 of the proposed structures.", "known_errors": ["Against 9 binding energies of H, O and small molecules on Ru, Rh and Ir, derived from measurements, the mean absolute error was 0.33 eV (29% of the mean size) in rev-vdW-DF2, 0.49 (43%) in r²SCAN+rVV10, 0.33 (29%) in optB88-vdW and 0.29 (25%) in RPBE. In rev-vdW-DF2, all of them were too strong. RPBE's error is mostly that of NH₃ and two alkanes, which it binds too weakly or not at all. In rev-vdW-DF2, 7 differences between them of over 0.2 eV (0.61 on average) were 25% off, and 100% had the right sign. So rev-vdW-DF2 missed our pass mark (0.2 eV and 25%, with differences under 50% off and 85% right in sign). Trends between faces are barely tested. No measured case had a halogen, a precursor or a large ligand, or was on Mo or a compound.", "In all 26 whole reactions that were checked against tabulated enthalpies (of metal halides, carbonyls and RuO₄), all four methods put the way from the gaseous precursor to the film too far uphill, by a mean 1.6 to 1.9 eV a molecule (47% to 57% of the mean size). Their spread doesn't show this error, and how it's shared among the steps is unknown.", "A random 75 early fragments were searched again, about three times as hard and from another seed. In rev-vdW-DF2 that found a state over 0.1 eV lower (3% of a mean formation energy) in 6 of them, by at most 0.8 eV. The larger ones among them had had about 50 to 65 starts on PET-MAD, where later ones have 112."], "first_starts_that_became_something_else_on_PET-MAD": {"Mo* + CH3NCH2*": 1}, "formation_energy_eV": {"reaction": "Mo(solid) + 2 CH4(g) + NH3(g) → Mo(CH3NCH2)* + 3 H2(g)", "rev-vdW-DF2": 1.34, "r²SCAN+rVV10": 1.45, "optB88-vdW": 1.33, "RPBE": 2.16, "range": "0.83 eV, 53% of their mean size (0.12 eV without RPBE)", "signs": "agree"}, "in_rev-vdW-DF2": {"bonded": "Mo to 2 Mo and 5 Si; N to 1 Si", "bonds_to_the_slab_Å": {"Mo1–Si(s)": [2.47, 2.51, 2.51, 2.53, 2.53], "Mo1–Mo(s)": [3.18, 3.23], "N5–Si(s)": [1.84]}, "own_bonds_Å": {"Mo1–C2": 2.2, "C2–H3": 1.1, "C2–H4": 1.1, "Mo1–N5": 2.2, "C2–N5": 1.42, "N5–C6": 1.47, "C6–H7": 1.1, "C6–H8": 1.1, "C6–H9": 1.1}, "bader_charge_e": -0.48, "bader_charges_e": {"Mo1": 0.37, "C2": 0.1, "H3": 0.02, "H4": 0.03, "N5": -1.39, "C6": 0.32, "H7": 0.03, "H8": 0.02, "H9": 0.01}, "work_function_eV": {"clean": 4.58, "with_it": 4.03}, "d_band_centre_of_the_bonded_atoms_when_clean_eV": -0.28, "largest_move_of_a_slab_atom_Å": 0.32, "poses_and_their_eV_above_it_on_the_structures_mesh": [["Mo to 2 Mo and 5 Si; N to 1 Si", 0.0], ["Mo to 2 Mo and 5 Si; C to 1 Si", 0.18], ["Mo to 2 Mo and 5 Si; N to 1 Si", 0.26], ["Mo to 2 Mo and 5 Si; C to 1 Si", 0.34]], "structure_Å": "Mo1 0.00 0.00 0.73; C2 -0.50 -1.34 2.40; H3 -0.42 -0.91 3.41; H4 -1.32 -2.06 2.30; N5 0.76 -1.74 1.86; C6 1.95 -1.61 2.70; H7 2.85 -1.65 2.08; H8 1.97 -2.43 3.44; H9 1.94 -0.65 3.25; Si(s) 0.08 0.04 -1.78; Mo(s) 2.51 -0.75 -1.15; Mo(s) -0.69 2.47 -1.16; Si(s) -1.51 -1.56 -0.52; Si(s) 1.64 1.63 -0.31; Si(s) 0.88 -2.30 0.11; Si(s) -2.24 0.81 0.11"}, "run_times": ["a search for a fragment's poses with the learned potential PET-MAD (93 atoms): 760 s on 16 vCPUs (AMD EPYC).", "relaxations with a learned potential, and not DFT (93 atoms): 26 s on one shared H100.", "rev-vdW-DF2 relaxation of a slab, 6 runs (84 to 93 atoms): 23 to 232 s each on 16 vCPUs (AMD EPYC).", "rev-vdW-DF2 single point on a slab, with a search for lower electronic states, 3 runs (84 to 93 atoms): 16 to 270 s each on 16 vCPUs (AMD EPYC).", "r²SCAN+rVV10 single point on a slab, with a search for lower electronic states, 2 runs (84 to 93 atoms): 92 to 150 s each on 16 vCPUs (AMD EPYC).", "optB88-vdW single point on a slab, with a search for lower electronic states, 2 runs (84 to 93 atoms): 29 to 54 s each on 16 vCPUs (AMD EPYC).", "RPBE single point on a slab, with a search for lower electronic states, 2 runs (84 to 93 atoms): 41 to 57 s each on 16 vCPUs (AMD EPYC).", "rev-vdW-DF2 force constants of an adsorbate by finite differences in the DFT code, 2 runs (93 atoms): 317 to 580 s each on 16 vCPUs (AMD EPYC)."]}